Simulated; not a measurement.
{"formula": "HfCoPt2", "space_group": "P4/mmm", "property": "magnetic ground state among collinear orders", "method": {"name": "r²SCAN", "program": "dft", "known_error": "On metals of V to Ni other than oxides and halides in our tests, it told rightly whether a magnet has a net moment or is an antiferromagnet in 82 of 96, made strong magnets' net moments 14% too large on average, and gave moments to 13 of 22 that have no magnetic order. Its competing phases and elements may have used any of our builds. Put on one zero, their energies agreed within 0.13 meV per atom in nine of ten, but about one magnetic run in fifty ended in another state."}, "notes": ["The moments are spins alone, and a site's is that within a sphere whose radius is about 0.4 of its atom's shortest bond.", "The values with spin–orbit coupling rest on a further run, with no atom moved and the spins started along c. All the others leave it out.", "r²SCAN puts the magnetic metals Cr, Fe and Co too low in energy beside many of their compounds, so one that has been made can seem unstable, most of all where that element is among its competing phases.", "Plain r²SCAN's moments in the antiferromagnetic metals that we tested were about right where the measured ones are large, but 1 to 2 μB too high where those are about 2 μB or less. Plain r²SCAN also gives moments, small or large, to many metals that have no magnetic order."], "caution": "Some of these results are doubtful; see the notes after them.", "values": {"magnetic_order": "antiferromagnetic", "kind_of_order_is_decided_in_this_method": true, "net_moment_μB_per_formula_unit": 0.0, "site_moments_μB": {"Hf": [0.05, -0.05], "Co": [1.61, -1.61]}, "with_spin_orbit": {"sizes_of_spin_moments_μB": {"Co": 1.59}}, "without_it_on_the_same_k_points": {"sizes_of_spin_moments_μB": {"Co": 1.6}}, "list_of_orders": [{"order": "the ground state's order (spins opposed in none of the Co–Co pairs at 3.91 Å and all at 3.95 Å)", "energy_meV_per_magnetic_atom": -59}, {"order": "parallel spins", "energy_meV_per_magnetic_atom": 0}, {"order": "spins opposed in half of the Co–Co pairs at 3.91 Å and all at 3.95 Å", "energy_meV_per_magnetic_atom": 24}, {"order": "spins opposed in all of the Co–Co pairs at 3.91 Å and all at 3.95 Å", "energy_meV_per_magnetic_atom": 33}]}, "structure": {"cell": {"a": 3.93, "c": 3.921}, "sites": [["Hf", "1a", 0, 0, 0], ["Co", "1c", 0.5, 0.5, 0], ["Pt", "2e", 0, 0.5, 0.5]], "relaxed_in": "r²SCAN", "starting_structure": "a calculated one from the Alexandria database"}, "ground_state": {"method": "r²SCAN", "program": "dft", "energy_above_hull_meV_per_atom": 22}, "notes_on_the_results": {"notes": ["By their coarse meshes of k-points, the list's energies can be several meV off.", "Spins are opposed in 1/3 of the Co–Co pairs at 3.93 Å and in 2/3 at 5.55 Å. The spins form alternating (001) layers, 3.9 Å apart.", "This is the lowest state found from seven collinear starts. The list's distances and energies, per Co, are from rougher runs with fewer k-points, on the structure relaxed from parallel spins. With the two compared states relaxed and with the full k-points, this state lies 64 meV per Co below parallel spins. The list leaves out further states, from +61 up."]}}